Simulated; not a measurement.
{"property": "adsorption energy", "adsorbate": "SiMe3(OMe)", "adsorbate_name": "methoxytrimethylsilane", "adsorbate_formula": "C4H12OSi", "surface": "bare NiAl(110)", "series": ["Adsorption of trimethylsilyl compounds, Me3SiX, on bare NiAl(110), changing the group X", "Adsorption of SiMe3(OMe) on bare silicides and aluminides, changing the compound"], "definition": "The energy of the slab with one adsorbate, less those of the relaxed clean slab and the free adsorbate, so that a negative one means binding. It has no zero-point, thermal or spin–orbit term.", "method": "Plane-wave PAW DFT, with a dipole correction and Gaussian smearing of 0.2 eV, extrapolated to none. r²SCAN+rVV10 relaxed the slabs at a cutoff of 570 eV with a shifted 2×2 mesh, and their energies are single points with a Γ-centred 3×3 mesh. rev-vdW-DF2 and vdW-DF2 each relaxed the lowest structure and its references again, with no search of its own (so a looser form may be lower in it) and with the slab scaled to its own lattice, at 510 eV (570 for vdW-DF2). The free adsorbate is in a box, at Γ with 0.01 eV of smearing, relaxed from a conformer that the learned potential OrbMol chose. The DFT code's cutoffs are the middle of a smooth edge, and its single points have its search for lower electronic states. The slab's runs have no spin.", "slab": "The slab was cut from the bulk crystal, with 4 atomic layers. The lowest 2 are held at the bulk's places. Its cell has 32 Ni and 32 Al, and one adsorbate on one side, which is 1.08 per nm².", "search": "The learned potential PET-MAD with D3 and another learned potential proposed poses from 240 starts and 48 further moves. DFT took a few steps in 10 trials, and went on to relax 4. The search was for the whole molecule, and didn't look for its reactions, whose products may lie much lower. Starts were put in contact, so a barrier may lie between the gas and a structure here.", "known_errors": "Against 16 measured energies of NH₃ and small organic molecules on Cu, Ag, Au and Pt, r²SCAN+rVV10 failed our check. It missed them by 0.22 eV on average (31% of their mean), always binding too strongly, and changes between like cases by 0.22 eV (42%). The other methods' errors in the energies were 11% in rev-vdW-DF2, 34% in vdW-DF2 and 55% in RPBE (4 cases). None of those adsorbates had Si. Against the RPA on its own structures, on Cu, Ru, Mo and TiN, r²SCAN+rVV10 bound molecules more strongly by 0.42 eV on average (44%, in 38 cases), and atoms and radicals by 0.45 eV (12%, in 17). rev-vdW-DF2 did so by 21% and 13%. In 70 random cases, two searches that were at least as thorough as this one differed by over 0.05 eV in five (by up to 1.2 eV, or about 50%), and in a sixth only one of them found a minimum with the molecule whole. So a lower structure is missed in a few per cent or more. In 25 cases, 1.3 to 2 times the area moved the energy by 0.02 eV on average (1%), and 0.19 at most. On ten metallic faces two more held layers moved CO's and O's energies by 0.06 eV on average (2%), and by 0.13 at most.", "adsorption_energy_eV": {"r²SCAN+rVV10": -0.73, "rev-vdW-DF2": -0.66, "vdW-DF2": -0.47}, "agreement": "The 3 functionals agree on the sign. They span 0.26 eV, or 36% of r²SCAN+rVV10's value.", "log10_of_the_desorption_rate_per_s": {"about": "Only an estimate, which takes the binding energy for the barrier. Its prefactor of 1e16 per second is assumed, and could be off by two or three powers of ten. Each 0.1 eV of error in the energy is about another, and r²SCAN+rVV10 mostly binds too strongly, so the true rate is probably higher, and may lie outside the range. A reaction may come first.", "150 °C": {"r²SCAN+rVV10": 7, "range_over_the_functionals": [7, 10]}, "300 °C": {"r²SCAN+rVV10": 10, "range_over_the_functionals": [10, 12]}}, "in_r²SCAN+rVV10": {"geometry": {"about": "A bond here is a distance within 0.4 Å of the sum of two covalent radii, or 0.3 Å with H.", "binding": "Its O is bonded to 1 Al of the surface.", "bonds_to_the_surface": {"adsorbate O (which had bonds to 1 C and 1 Si) to surface Al": {"ang": [2.08], "bond_index_ICOBI": [0.32]}}, "height_of_its_lowest_O_over_the_outermost_Al_and_Ni_ang": 2.5, "its_most_changed_bonds_free_and_adsorbed_ang": {"Si–O": [[1.653, 1.727]], "C–O": [[1.413, 1.453]], "Si–C": [[1.868, 1.847], [1.868, 1.854], [1.858, 1.866]]}, "angles_free_and_adsorbed_deg": {"at its bonded O": [[122.8], [112.5]]}, "largest_move_in_the_slab_but_for_H_ang": {"Al": 0.34}, "shortest_distance_to_its_periodic_images_ang": 4.64}, "parts_of_the_energy_eV": {"straining_the_slab": 0.2, "straining_the_adsorbate": 0.19, "between_its_periodic_images_without_the_slab": 0.0, "joining_the_two_in_those_shapes": -1.12}, "rVV10's_term_within_the_whole_eV": -0.43, "bader_charges_e": {"net_on_the_adsorbate's_atoms": -0.15, "at_its_closest_bonds_before_and_after": {"adsorbate O (which had bonds to 1 C and 1 Si)": [-1.42, -1.48], "surface Al": [1.51, 1.75]}}, "dipole_of_the_free_adsorbate_debye": 0.98, "work_function_clean_and_covered_eV": [4.87, 3.48], "structure": {"about": "In Å, from the slab's nearest atom, with z along the outward normal.", "cell_ang": [[11.43, 0.0, 0.0], [-5.715, 8.082, 0.0], [0.0, 0.0, 27.0]], "adsorbate": ["Si -0.20 -1.03 3.30", "C -0.45 -0.11 4.90", "H -0.75 -0.84 5.66", "H -1.25 0.63 4.83", "H 0.44 0.39 5.27", "C -1.76 -1.95 2.93", "H -1.70 -2.54 2.02", "H -1.96 -2.63 3.76", "H -2.62 -1.28 2.82", "C 1.29 -2.12 3.38", "H 1.18 -2.85 4.18", "H 2.21 -1.55 3.56", "H 1.42 -2.67 2.44", "C 0.82 1.31 2.58", "O 0.09 0.16 2.07", "H 0.15 1.92 3.19", "H 1.16 1.89 1.72", "H 1.69 0.98 3.15"], "nearest_atoms_of_the_slab": ["Al 0.00 0.00 0.00", "Ni 1.42 2.01 -0.55", "Ni -1.39 -2.01 -0.54", "Ni 1.41 -2.01 -0.53", "Al -2.85 -4.04 -0.38", "Al 0.00 4.04 -0.36", "Al 0.01 -4.05 -0.36", "Al 2.87 -0.01 -0.38", "Ni -1.41 2.01 -0.54", "Al 2.87 -4.04 -0.35", "Al -2.85 0.00 -0.37", "Ni -4.28 -2.02 -0.54", "Ni 4.29 2.02 -0.54"]}}, "as_the_other_functionals_relaxed_it": {"rev-vdW-DF2": {"lattice_longer_by_percent": 0.8, "bond_from_its_O_to_Al_ang": 2.12}, "vdW-DF2": {"lattice_longer_by_percent": 2.8, "binding": "No atom of it is within bonding distance of the surface, and it has no ordinary hydrogen bond.", "distance_from_its_O_to_Al_ang": 3.07}}, "orbital_levels_from_the_vacuum_eV": {"about": "An empty level within 1.2 eV of the vacuum is left out.", "r²SCAN+rVV10": {"free_adsorbate": {"highest_filled": -6.44}}}, "runs_below": "They are those on the slab with its adsorbate, and any that ran out of memory. The references' had like inputs, and are left out with their warnings. The first steps were stopped after six on purpose, which the DFT code can call a failure.", "run_times": ["relaxations with a learned potential, and not DFT (82 atoms): 34 s on one shared H100.", "search for poses with the learned potential PET-MAD-S 1.6.0 and D3 (82 atoms): 902 s on 16 vCPUs (AMD EPYC).", "r²SCAN+rVV10 first steps from several poses in the DFT code, 3 runs (82 atoms): 241 to 1,485 s each on 8 vCPUs (AMD EPYC, Intel Xeon).", "r²SCAN+rVV10 relaxation, 4 runs (82 atoms): 84 to 448 s each on 8 vCPUs (AMD EPYC, Intel Xeon).", "r²SCAN+rVV10 single point (82 atoms): 441 s on 8 vCPUs (AMD EPYC).", "rev-vdW-DF2 relaxation (82 atoms): 305 s on 8 vCPUs (AMD EPYC).", "rev-vdW-DF2 single point (82 atoms): 54 s on 8 vCPUs (AMD EPYC).", "vdW-DF2 relaxation (82 atoms): 740 s on 8 vCPUs (AMD EPYC).", "vdW-DF2 single point (82 atoms): 87 s on 8 vCPUs (AMD EPYC)."]}